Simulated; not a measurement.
{"material": "amorphous Al₀.₉Y₀.₁O₀.₉₁N₀.₃₉ on GaN", "family": "amorphous insulators on GaN and silicon carbide", "design": {"channel": "GaN", "host": "Al", "guest": "Y", "share": 0.1, "nitrogen": 0.3}, "what": "one periodic stack of amorphous Al₀.₉Y₀.₁O₀.₉₁N₀.₃₉ and GaN(0001), with two interfaces", "formula": "Al54Ga120Y6H18N146O60", "method": "Quenched from the melt with the learned potential PET-MAD, and partly relaxed in r²SCAN with the channel's inner planes held. The barriers use this stack's line-up, HSE06 edges for the channel, and dielectric-dependent PBE0 edges for the vibrating glass. The channel is two mirrored halves, whose backs are capped with hydrogen and face each other across a gap.", "check_against_measurements": {"summary": "Barriers for holes were compared with 18 photoemission values from three groups, mostly of simple oxides on GaN. A change of insulator within one group's values was 0.63 eV off, against 1.03 eV for predicting no change, but among the metal oxides alone it was hardly better than predicting no change. Barriers for electrons failed the same check (1.6 eV off, no better than no change), and oxynitrides, the interface's own dipole and the other properties are unchecked.", "properties": {"barrier for holes": {"bar": "missed, with an error in a change of 0.63 eV, where 0.5 was allowed and predicting no change gives 1.03", "least_change_taken_as_resolved": "0.65 eV"}}, "failed": {"barrier for electrons": "an error in a change of 1.63 eV, against a bar of 0.50 and 1.60 for predicting no change"}}, "known_limit": "Against 12 measured cases on GaN and SiC, ten of this method's conduction edges were within about 0.8 eV, as often high as low. MgO's was about 3 eV too low, and that of an oxide of Al and Ti 1.5 eV too high. So a change in the barrier for electrons between insulators was no better than predicting none.", "caveats": ["By our own rule, a cell is partly crystallised if its cations' strongest Bragg peak is over half a perfect crystal's. Glassy ones have 0.15 to 0.4 of it, and some lie between.", "The hybrid's gaps of these glasses can miss those of real films by about 2 eV either way. Silica's is 9.9 eV against a measured 8.9 (Afanas'ev and Stesmans, 2000), and MgO's barriers on GaN are 2.3 eV for holes and 0.1 for electrons, against a measured 1.2 and 2.8 (Supardan and colleagues, 2019)."], "against_photoemission": "This very pair wasn't compared. In the check's Al₂O₃ on GaN, the insulator's conduction edge over the channel's valence edge is 0.13 eV above the median of 3 series of measurements (whose values span 0.8 eV), and the barrier for holes is within 0.1 eV of the median of 2 series of measurements (whose values span 0.8 eV). Nitrogen moves the valence edge, and this design may miss by another amount.", "quench_ps": 13.8, "partly_crystallised": false, "strongest_bragg_peak_of_the_cations": 0.163, "barriers_ev": {"electrons": 1.866, "holes": 0.229}, "r2scan_gap_at_one_k_point_ev": 1.35, "largest_force_left_ev_angstrom": 0.136, "structure_from_learned_potential": {"lattice_angstrom": [[9.567, 5.524, 0.0], [-9.567, 5.524, 0.0], [0.0, 0.0, 46.977]], "sites_fractional": [["Ga", 0.0054, 0.5073, 0.5984], ["Ga", 0.1713, 0.8372, 0.5985], ["Ga", 0.0074, 0.0072, 0.5983], ["Ga", 0.1748, 0.3401, 0.5969], ["Ga", 0.3364, 0.666, 0.5985], ["Ga", 0.3331, 0.1667, 0.5942], ["Ga", 0.5092, 0.5064, 0.5973], ["Ga", 0.6749, 0.838, 0.5958], ["Ga", 0.5017, 0.001, 0.5942], ["Ga", 0.6743, 0.339, 0.5947], ["Ga", 0.8416, 0.6731, 0.5995], ["Ga", 0.8341, 0.169, 0.5972], ["N", 0.1722, 0.6704, 0.5842], ["N", 0.3343, 0.9999, 0.5821], ["N", 0.1688, 0.1722, 0.5825], ["N", 0.3408, 0.5047, 0.5833], ["N", 0.5034, 0.8324, 0.5843], ["N", 0.5038, 0.3354, 0.5836], ["N", 0.6762, 0.6717, 0.5832], ["N", 0.8401, 0.0068, 0.5834], ["N", 0.6707, 0.17, 0.5827], ["N", 0.8406, 0.5074, 0.5836], ["N", 0.0055, 0.8387, 0.5842], ["N", 0.0035, 0.3382, 0.5857], ["Ga", 0.1675, 0.6675, 0.5425], ["Ga", 0.3324, 0.9991, 0.5412], ["Ga", 0.1658, 0.1669, 0.5415], ["Ga", 0.3345, 0.5008, 0.542], ["Ga", 0.5, 0.832, 0.542], ["Ga", 0.5004, 0.334, 0.5417], ["Ga", 0.6685, 0.667, 0.542], ["Ga", 0.8349, 0.0011, 0.5419], ["Ga", 0.6676, 0.1672, 0.5412], ["Ga", 0.8353, 0.5024, 0.542], ["Ga", 0.0005, 0.8338, 0.5427], ["Ga", 0.0005, 0.3342, 0.5426], ["N", 0.0, 0.5, 0.5284], ["N", 0.1667, 0.8333, 0.5284], ["N", 0.0, 0.0, 0.5284], ["N", 0.1667, 0.3333, 0.5284], ["N", 0.3333, 0.6667, 0.5284], ["N", 0.3333, 0.1667, 0.5284], ["N", 0.5, 0.5, 0.5284], ["N", 0.6667, 0.8333, 0.5284], ["N", 0.5, 0.0, 0.5284], ["N", 0.6667, 0.3333, 0.5284], ["N", 0.8333, 0.6667, 0.5284], ["N", 0.8333, 0.1667, 0.5284], ["Ga", 0.0, 0.5, 0.4867], ["Ga", 0.1667, 0.8333, 0.4867], ["Ga", 0.0, 0.0, 0.4867], ["Ga", 0.1667, 0.3333, 0.4867], ["Ga", 0.3333, 0.6667, 0.4867], ["Ga", 0.3333, 0.1667, 0.4867], ["Ga", 0.5, 0.5, 0.4867], ["Ga", 0.6667, 0.8333, 0.4867], ["Ga", 0.5, 0.0, 0.4867], ["Ga", 0.6667, 0.3333, 0.4867], ["Ga", 0.8333, 0.6667, 0.4867], ["Ga", 0.8333, 0.1667, 0.4867], ["N", 0.1667, 0.6667, 0.4731], ["N", 0.3333, 1.0, 0.4731], ["N", 0.1667, 0.1667, 0.4731], ["N", 0.3333, 0.5, 0.4731], ["N", 0.5, 0.8333, 0.4731], ["N", 0.5, 0.3333, 0.4731], ["N", 0.6667, 0.6667, 0.4731], ["N", 0.8333, 1.0, 0.4731], ["N", 0.6667, 0.1667, 0.4731], ["N", 0.8333, 0.5, 0.4731], ["N", 0.0, 0.8333, 0.4731], ["N", 1.0, 0.3333, 0.4731], ["Ga", 0.1667, 0.6667, 0.4314], ["Ga", 0.3333, 1.0, 0.4314], ["Ga", 0.1667, 0.1667, 0.4314], ["Ga", 0.3333, 0.5, 0.4314], ["Ga", 0.5, 0.8333, 0.4314], ["Ga", 0.5, 0.3333, 0.4314], ["Ga", 0.6667, 0.6667, 0.4314], ["Ga", 0.8333, 1.0, 0.4314], ["Ga", 0.6667, 0.1667, 0.4314], ["Ga", 0.8333, 0.5, 0.4314], ["Ga", 0.0, 0.8333, 0.4314], ["Ga", 1.0, 0.3333, 0.4314], ["N", 0.0, 0.5, 0.4178], ["N", 0.1667, 0.8333, 0.4178], ["N", 0.0, 0.0, 0.4178], ["N", 0.1667, 0.3333, 0.4178], ["N", 0.3333, 0.6667, 0.4178], ["N", 0.3333, 0.1667, 0.4178], ["N", 0.5, 0.5, 0.4178], ["N", 0.6667, 0.8333, 0.4178], ["N", 0.5, 0.0, 0.4178], ["N", 0.6667, 0.3333, 0.4178], ["N", 0.8333, 0.6667, 0.4178], ["N", 0.8333, 0.1667, 0.4178], ["Ga", 0.0, 0.5, 0.3761], ["Ga", 0.1667, 0.8333, 0.3761], ["Ga", 0.0, 0.0, 0.3761], ["Ga", 0.1667, 0.3333, 0.3761], ["Ga", 0.3333, 0.6667, 0.3761], ["Ga", 0.3333, 0.1667, 0.3761], ["Ga", 0.5, 0.5, 0.3761], ["Ga", 0.6667, 0.8333, 0.3761], ["Ga", 0.5, 0.0, 0.3761], ["Ga", 0.6667, 0.3333, 0.3761], ["Ga", 0.8333, 0.6667, 0.3761], ["Ga", 0.8333, 0.1667, 0.3761], ["N", 0.1667, 0.6667, 0.3625], ["N", 0.3333, 1.0, 0.3625], ["N", 0.1667, 0.1667, 0.3625], ["N", 0.3333, 0.5, 0.3625], ["N", 0.5, 0.8333, 0.3625], ["N", 0.5, 0.3333, 0.3625], ["N", 0.6667, 0.6667, 0.3625], ["N", 0.8333, 1.0, 0.3625], ["N", 0.6667, 0.1667, 0.3625], ["N", 0.8333, 0.5, 0.3625], ["N", 0.0, 0.8333, 0.3625], ["N", 1.0, 0.3333, 0.3625], ["H", 0.3333, 1.0, 0.3408], ["H", 0.1667, 0.1667, 0.3408], ["H", 0.3333, 0.5, 0.3408], ["H", 0.5, 0.8333, 0.3408], ["H", 0.6667, 0.6667, 0.3408], ["H", 0.6667, 0.1667, 0.3408], ["H", 0.8333, 0.5, 0.3408], ["H", 0.0, 0.8333, 0.3408], ["H", 1.0, 0.3333, 0.3408], ["Ga", 0.9987, 0.5073, 0.9981], ["Ga", 0.1775, 0.8363, 0.9976], ["Ga", 0.0031, 0.0031, 0.0038], ["Ga", 0.1684, 0.3358, 0.0035], ["Ga", 0.3258, 0.6698, 0.9976], ["Ga", 0.3328, 0.1653, 0.9994], ["Ga", 0.5034, 0.5017, 0.0028], ["Ga", 0.6654, 0.8374, 0.0007], ["Ga", 0.5059, 0.009, 0.9952], ["Ga", 0.6673, 0.3392, 0.9983], ["Ga", 0.8378, 0.6727, 0.0044], ["Ga", 0.831, 0.1683, 0.0007], ["N", 0.1632, 0.6645, 0.0139], ["N", 0.3413, 0.0046, 0.0132], ["N", 0.1695, 0.1697, 0.0148], ["N", 0.3348, 0.506, 0.0136], ["N", 0.4969, 0.8365, 0.0106], ["N", 0.4987, 0.3326, 0.0138], ["N", 0.668, 0.6725, 0.0145], ["N", 0.8326, 0.0027, 0.0148], ["N", 0.6677, 0.1714, 0.0126], ["N", 0.8342, 0.5028, 0.0142], ["N", 0.0101, 0.8389, 0.014], ["N", 0.999, 0.3381, 0.0121], ["Ga", 0.166, 0.6663, 0.0549], ["Ga", 0.3349, 0.0003, 0.0544], ["Ga", 0.1683, 0.1672, 0.0562], ["Ga", 0.3339, 0.5021, 0.0554], ["Ga", 0.4985, 0.8342, 0.0541], ["Ga", 0.4998, 0.3321, 0.0552], ["Ga", 0.6667, 0.6678, 0.0561], ["Ga", 0.8328, 0.0003, 0.056], ["Ga", 0.6654, 0.1667, 0.0546], ["Ga", 0.8335, 0.4989, 0.0555], ["Ga", 0.0031, 0.8341, 0.0557], ["Ga", 0.9991, 0.3345, 0.055], ["N", 0.0, 0.5, 0.0689], ["N", 0.1667, 0.8333, 0.0689], ["N", 0.0, 0.0, 0.0689], ["N", 0.1667, 0.3333, 0.0689], ["N", 0.3333, 0.6667, 0.0689], ["N", 0.3333, 0.1667, 0.0689], ["N", 0.5, 0.5, 0.0689], ["N", 0.6667, 0.8333, 0.0689], ["N", 0.5, 0.0, 0.0689], ["N", 0.6667, 0.3333, 0.0689], ["N", 0.8333, 0.6667, 0.0689], ["N", 0.8333, 0.1667, 0.0689], ["Ga", 0.0, 0.5, 0.1106], ["Ga", 0.1667, 0.8333, 0.1106], ["Ga", 0.0, 0.0, 0.1106], ["Ga", 0.1667, 0.3333, 0.1106], ["Ga", 0.3333, 0.6667, 0.1106], ["Ga", 0.3333, 0.1667, 0.1106], ["Ga", 0.5, 0.5, 0.1106], ["Ga", 0.6667, 0.8333, 0.1106], ["Ga", 0.5, 0.0, 0.1106], ["Ga", 0.6667, 0.3333, 0.1106], ["Ga", 0.8333, 0.6667, 0.1106], ["Ga", 0.8333, 0.1667, 0.1106], ["N", 0.1667, 0.6667, 0.1242], ["N", 0.3333, 1.0, 0.1242], ["N", 0.1667, 0.1667, 0.1242], ["N", 0.3333, 0.5, 0.1242], ["N", 0.5, 0.8333, 0.1242], ["N", 0.5, 0.3333, 0.1242], ["N", 0.6667, 0.6667, 0.1242], ["N", 0.8333, 1.0, 0.1242], ["N", 0.6667, 0.1667, 0.1242], ["N", 0.8333, 0.5, 0.1242], ["N", 0.0, 0.8333, 0.1242], ["N", 1.0, 0.3333, 0.1242], ["Ga", 0.1667, 0.6667, 0.1659], ["Ga", 0.3333, 1.0, 0.1659], ["Ga", 0.1667, 0.1667, 0.1659], ["Ga", 0.3333, 0.5, 0.1659], ["Ga", 0.5, 0.8333, 0.1659], ["Ga", 0.5, 0.3333, 0.1659], ["Ga", 0.6667, 0.6667, 0.1659], ["Ga", 0.8333, 1.0, 0.1659], ["Ga", 0.6667, 0.1667, 0.1659], ["Ga", 0.8333, 0.5, 0.1659], ["Ga", 0.0, 0.8333, 0.1659], ["Ga", 1.0, 0.3333, 0.1659], ["N", 0.0, 0.5, 0.1795], ["N", 0.1667, 0.8333, 0.1795], ["N", 0.0, 0.0, 0.1795], ["N", 0.1667, 0.3333, 0.1795], ["N", 0.3333, 0.6667, 0.1795], ["N", 0.3333, 0.1667, 0.1795], ["N", 0.5, 0.5, 0.1795], ["N", 0.6667, 0.8333, 0.1795], ["N", 0.5, 0.0, 0.1795], ["N", 0.6667, 0.3333, 0.1795], ["N", 0.8333, 0.6667, 0.1795], ["N", 0.8333, 0.1667, 0.1795], ["Ga", 0.0, 0.5, 0.2211], ["Ga", 0.1667, 0.8333, 0.2211], ["Ga", 0.0, 0.0, 0.2211], ["Ga", 0.1667, 0.3333, 0.2211], ["Ga", 0.3333, 0.6667, 0.2211], ["Ga", 0.3333, 0.1667, 0.2211], ["Ga", 0.5, 0.5, 0.2211], ["Ga", 0.6667, 0.8333, 0.2211], ["Ga", 0.5, 0.0, 0.2211], ["Ga", 0.6667, 0.3333, 0.2211], ["Ga", 0.8333, 0.6667, 0.2211], ["Ga", 0.8333, 0.1667, 0.2211], ["N", 0.1667, 0.6667, 0.2348], ["N", 0.3333, 1.0, 0.2348], ["N", 0.1667, 0.1667, 0.2348], ["N", 0.3333, 0.5, 0.2348], ["N", 0.5, 0.8333, 0.2348], ["N", 0.5, 0.3333, 0.2348], ["N", 0.6667, 0.6667, 0.2348], ["N", 0.8333, 1.0, 0.2348], ["N", 0.6667, 0.1667, 0.2348], ["N", 0.8333, 0.5, 0.2348], ["N", 0.0, 0.8333, 0.2348], ["N", 1.0, 0.3333, 0.2348], ["H", 0.3333, 1.0, 0.2565], ["H", 0.1667, 0.1667, 0.2565], ["H", 0.3333, 0.5, 0.2565], ["H", 0.5, 0.8333, 0.2565], ["H", 0.6667, 0.6667, 0.2565], ["H", 0.6667, 0.1667, 0.2565], ["H", 0.8333, 0.5, 0.2565], ["H", 0.0, 0.8333, 0.2565], ["H", 1.0, 0.3333, 0.2565], ["O", 0.1963, 0.5818, 0.9001], ["O", 0.0783, 0.4683, 0.7372], ["O", 0.3688, 0.1245, 0.775], ["O", 0.3752, 0.3273, 0.6707], ["O", 0.8544, 0.3803, 0.6841], ["N", 0.0127, 0.0178, 0.6395], ["Al", 0.1974, 0.1953, 0.6532], ["Al", 0.0132, 0.851, 0.6509], ["Al", 0.7023, 0.4093, 0.8224], ["O", 0.6927, 0.8604, 0.9603], ["O", 0.1067, 0.0583, 0.7889], ["O", 0.6012, 0.4083, 0.8546], ["N", 0.3714, 0.6675, 0.7441], ["Al", 0.9269, 0.0007, 0.8997], ["N", 0.6776, 0.2531, 0.8947], ["Al", 0.5493, 0.4401, 0.9332], ["O", 0.5145, 0.1946, 0.6668], ["Al", 0.1528, 0.8855, 0.8923], ["O", 0.3089, 0.0161, 0.9092], ["Al", 0.8788, 0.1294, 0.7613], ["O", 0.96, 0.8766, 0.8249], ["N", 0.7159, 0.7492, 0.8646], ["Al", 0.206, 0.6495, 0.7286], ["O", 0.6999, 0.3482, 0.6348], ["O", 0.9828, 0.0079, 0.9638], ["Al", 0.9665, 0.6649, 0.7588], ["N", 0.0116, 0.1314, 0.7388], ["O", 0.0839, 0.7231, 0.911], ["Al", 0.3512, 0.9978, 0.946], ["O", 0.4831, 0.4951, 0.9636], ["Al", 0.7116, 0.0194, 0.7095], ["O", 0.1666, 0.315, 0.9626], ["N", 0.5293, 0.5211, 0.6373], ["O", 0.0686, 0.2692, 0.8378], ["Y", 0.2548, 0.1966, 0.9176], ["N", 0.2168, 0.5077, 0.7949], ["Al", 0.5014, 0.6733, 0.7122], ["O", 0.6168, 0.8558, 0.7265], ["Al", 0.4892, 0.0957, 0.7035], ["O", 0.8403, 0.1549, 0.9596], ["Al", 0.6822, 0.6832, 0.651], ["N", 0.7836, 0.1695, 0.7345], ["Al", 0.1774, 0.6735, 0.6527], ["Al", 0.6903, 0.0062, 0.9396], ["Al", 0.6847, 0.9416, 0.8073], ["O", 0.2125, 0.82, 0.8645], ["Al", 0.4249, 0.3682, 0.8511], ["O", 0.599, 0.3358, 0.7924], ["O", 0.9265, 0.2708, 0.7877], ["Al", 0.8947, 0.2382, 0.8268], ["Al", 0.6799, 0.6468, 0.7888], ["Al", 0.0484, 0.0468, 0.7087], ["N", 0.1787, 0.8409, 0.64], ["Y", 0.7751, 0.6919, 0.7178], ["N", 0.8506, 0.6781, 0.6417], ["N", 0.8989, 0.6256, 0.8688], ["N", 0.311, 0.3356, 0.7582], ["Al", 0.5424, 0.6811, 0.8442], ["O", 0.0093, 0.5364, 0.6388], ["Al", 0.8297, 0.5421, 0.9465], ["Al", 0.7428, 0.4374, 0.8807], ["Al", 0.0031, 0.1728, 0.951], ["O", 0.0405, 0.1632, 0.9157], ["N", 0.7531, 0.9913, 0.904], ["Al", 0.2854, 0.9783, 0.7519], ["O", 0.0235, 0.5843, 0.7857], ["O", 0.1733, 0.69, 0.6911], ["Al", 0.0921, 0.6389, 0.875], ["O", 0.3129, 0.9862, 0.6872], ["Al", 0.3809, 0.8853, 0.8463], ["Al", 0.6754, 0.1663, 0.8587], ["Al", 0.7414, 0.3934, 0.7102], ["N", 0.6815, 0.378, 0.9594], ["Al", 0.3552, 0.5178, 0.7692], ["Al", 0.6857, 0.9152, 0.8694], ["Al", 0.1792, 0.6485, 0.8089], ["O", 0.3047, 0.6314, 0.6383], ["N", 0.4853, 0.0649, 0.8565], ["N", 0.2371, 0.829, 0.9609], ["Al", 0.8429, 0.0086, 0.6507], ["O", 0.8833, 0.8383, 0.9167], ["O", 0.1307, 0.56, 0.8435], ["Al", 0.5442, 0.3679, 0.657], ["Y", 0.9857, 0.2864, 0.706], ["Al", 0.6468, 0.1541, 0.6524], ["Al", 0.6256, 0.2359, 0.9333], ["Al", 0.3215, 0.4767, 0.9501], ["Al", 0.3585, 0.4907, 0.6552], ["O", 0.8488, 0.5448, 0.732], ["Al", 0.0505, 0.44, 0.7744], ["O", 0.4829, 0.2651, 0.9199], ["O", 0.3393, 0.2829, 0.8197], ["N", 0.7958, 0.3274, 0.8377], ["O", 0.3349, 0.2179, 0.8728], ["O", 0.8397, 0.6921, 0.9647], ["Al", 0.3491, 0.0204, 0.6502], ["O", 0.1255, 0.1947, 0.6869], ["Y", 0.1419, 0.1027, 0.8355], ["N", 0.7531, 0.055, 0.8402], ["O", 0.0728, 0.9907, 0.8815], ["O", 0.2069, 0.3459, 0.6362], ["N", 0.3686, 0.4413, 0.9154], ["Al", 0.1637, 0.845, 0.7034], ["O", 0.3002, 0.1351, 0.6331], ["O", 0.0172, 0.8706, 0.6915], ["Al", 0.4257, 0.3115, 0.7861], ["O", 0.1975, 0.0545, 0.7304], ["O", 0.364, 0.546, 0.6906], ["Al", 0.7981, 0.6925, 0.8933], ["N", 0.5464, 0.051, 0.9509], ["O", 0.3099, 0.1256, 0.9607], ["O", 0.7588, 0.5903, 0.8149], ["N", 0.1441, 0.7834, 0.7416], ["Y", 0.4205, 0.3575, 0.7168], ["O", 0.7103, 0.8459, 0.6351], ["O", 0.6519, 0.7208, 0.6855], ["O", 0.9915, 0.5443, 0.9573], ["O", 0.8359, 0.9931, 0.7864], ["Al", 0.3147, 0.5259, 0.8901], ["O", 0.6155, 0.0574, 0.685], ["Al", 0.4903, 0.8594, 0.7514], ["Al", 0.8483, 0.7174, 0.8414], ["O", 0.5637, 0.5717, 0.7313], ["O", 0.2796, 0.6062, 0.9588], ["Al", 0.8413, 0.8421, 0.9519], ["O", 0.502, 0.8113, 0.8571], ["N", 0.7197, 0.5352, 0.9141], ["N", 0.5674, 0.269, 0.7233], ["O", 0.8523, 0.0299, 0.6883], ["O", 0.6935, 0.4817, 0.6814], ["Y", 0.5951, 0.1689, 0.7639], ["Al", 0.8411, 0.4946, 0.6558], ["Al", 0.2036, 0.4475, 0.8319], ["N", 0.439, 0.9799, 0.7364], ["N", 0.3741, 0.5105, 0.8534], ["N", 0.8527, 0.7495, 0.7666], ["O", 0.3141, 0.8143, 0.8127], ["Al", 0.1607, 0.6665, 0.9394], ["O", 0.6313, 0.7591, 0.8106], ["O", 0.7962, 0.1367, 0.6373], ["Al", 0.1683, 0.1588, 0.7577], ["Al", 0.4622, 0.1612, 0.885], ["Al", 0.9389, 0.9103, 0.7885], ["O", 0.4957, 0.0189, 0.6328], ["O", 0.5816, 0.9626, 0.782], ["O", 0.5025, 0.5201, 0.7882]]}, "structure_after_r2scan": {"lattice_angstrom": [[9.567, 5.524, 0.0], [-9.567, 5.524, 0.0], [0.0, 0.0, 46.977]], "sites_fractional": [["Ga", 0.0032, 0.5066, 0.5989], ["Ga", 0.1691, 0.8361, 0.5987], ["Ga", 0.0048, 0.0063, 0.5986], ["Ga", 0.1726, 0.3392, 0.5973], ["Ga", 0.3336, 0.6653, 0.5989], ["Ga", 0.3306, 0.1654, 0.5946], ["Ga", 0.5067, 0.5055, 0.5977], ["Ga", 0.6726, 0.8368, 0.5962], ["Ga", 0.4999, 0.0008, 0.5946], ["Ga", 0.6715, 0.3381, 0.595], ["Ga", 0.8392, 0.6717, 0.5998], ["Ga", 0.8312, 0.1678, 0.5976], ["N", 0.1696, 0.6692, 0.5842], ["N", 0.3325, 0.9995, 0.5822], ["N", 0.1668, 0.1716, 0.5827], ["N", 0.3383, 0.5041, 0.5835], ["N", 0.5014, 0.8321, 0.5845], ["N", 0.5014, 0.3343, 0.5837], ["N", 0.6739, 0.6707, 0.5833], ["N", 0.8376, 0.006, 0.5835], ["N", 0.6688, 0.1697, 0.5827], ["N", 0.8387, 0.5062, 0.5838], ["N", 0.0034, 0.838, 0.5843], ["N", 0.0012, 0.3372, 0.5859], ["Ga", 0.1672, 0.6673, 0.5426], ["Ga", 0.3321, 0.999, 0.5414], ["Ga", 0.1656, 0.1669, 0.5417], ["Ga", 0.3342, 0.5008, 0.5423], ["Ga", 0.4996, 0.8319, 0.5423], ["Ga", 0.5, 0.3338, 0.5419], ["Ga", 0.6683, 0.667, 0.5422], ["Ga", 0.8345, 0.0009, 0.5421], ["Ga", 0.6673, 0.1671, 0.5415], ["Ga", 0.8351, 0.5023, 0.5422], ["Ga", 0.0002, 0.8337, 0.5428], ["Ga", 0.0002, 0.3341, 0.5429], ["N", 0.0, 0.5, 0.5284], ["N", 0.1667, 0.8333, 0.5284], ["N", 0.0, 0.0, 0.5284], ["N", 0.1667, 0.3333, 0.5284], ["N", 0.3333, 0.6667, 0.5284], ["N", 0.3333, 0.1667, 0.5284], ["N", 0.5, 0.5, 0.5284], ["N", 0.6667, 0.8333, 0.5284], ["N", 0.5, 0.0, 0.5284], ["N", 0.6667, 0.3333, 0.5284], ["N", 0.8333, 0.6667, 0.5284], ["N", 0.8333, 0.1667, 0.5284], ["Ga", 0.0, 0.5, 0.4867], ["Ga", 0.1667, 0.8333, 0.4867], ["Ga", 0.0, 0.0, 0.4867], ["Ga", 0.1667, 0.3333, 0.4867], ["Ga", 0.3333, 0.6667, 0.4867], ["Ga", 0.3333, 0.1667, 0.4867], ["Ga", 0.5, 0.5, 0.4867], ["Ga", 0.6667, 0.8333, 0.4867], ["Ga", 0.5, 0.0, 0.4867], ["Ga", 0.6667, 0.3333, 0.4867], ["Ga", 0.8333, 0.6667, 0.4867], ["Ga", 0.8333, 0.1667, 0.4867], ["N", 0.1667, 0.6667, 0.4731], ["N", 0.3333, 1.0, 0.4731], ["N", 0.1667, 0.1667, 0.4731], ["N", 0.3333, 0.5, 0.4731], ["N", 0.5, 0.8333, 0.4731], ["N", 0.5, 0.3333, 0.4731], ["N", 0.6667, 0.6667, 0.4731], ["N", 0.8333, 1.0, 0.4731], ["N", 0.6667, 0.1667, 0.4731], ["N", 0.8333, 0.5, 0.4731], ["N", 0.0, 0.8333, 0.4731], ["N", 1.0, 0.3333, 0.4731], ["Ga", 0.1667, 0.6667, 0.4314], ["Ga", 0.3333, 1.0, 0.4314], ["Ga", 0.1667, 0.1667, 0.4314], ["Ga", 0.3333, 0.5, 0.4314], ["Ga", 0.5, 0.8333, 0.4314], ["Ga", 0.5, 0.3333, 0.4314], ["Ga", 0.6667, 0.6667, 0.4314], ["Ga", 0.8333, 1.0, 0.4314], ["Ga", 0.6667, 0.1667, 0.4314], ["Ga", 0.8333, 0.5, 0.4314], ["Ga", 0.0, 0.8333, 0.4314], ["Ga", 1.0, 0.3333, 0.4314], ["N", 0.0, 0.5, 0.4178], ["N", 0.1667, 0.8333, 0.4178], ["N", 0.0, 0.0, 0.4178], ["N", 0.1667, 0.3333, 0.4178], ["N", 0.3333, 0.6667, 0.4178], ["N", 0.3333, 0.1667, 0.4178], ["N", 0.5, 0.5, 0.4178], ["N", 0.6667, 0.8333, 0.4178], ["N", 0.5, 0.0, 0.4178], ["N", 0.6667, 0.3333, 0.4178], ["N", 0.8333, 0.6667, 0.4178], ["N", 0.8333, 0.1667, 0.4178], ["Ga", 0.0, 0.5, 0.3761], ["Ga", 0.1667, 0.8333, 0.3761], ["Ga", 0.0, 0.0, 0.3761], ["Ga", 0.1667, 0.3333, 0.3761], ["Ga", 0.3333, 0.6667, 0.3761], ["Ga", 0.3333, 0.1667, 0.3761], ["Ga", 0.5, 0.5, 0.3761], ["Ga", 0.6667, 0.8333, 0.3761], ["Ga", 0.5, 0.0, 0.3761], ["Ga", 0.6667, 0.3333, 0.3761], ["Ga", 0.8333, 0.6667, 0.3761], ["Ga", 0.8333, 0.1667, 0.3761], ["N", 0.1667, 0.6667, 0.3625], ["N", 0.3333, 1.0, 0.3625], ["N", 0.1667, 0.1667, 0.3625], ["N", 0.3333, 0.5, 0.3625], ["N", 0.5, 0.8333, 0.3625], ["N", 0.5, 0.3333, 0.3625], ["N", 0.6667, 0.6667, 0.3625], ["N", 0.8333, 1.0, 0.3625], ["N", 0.6667, 0.1667, 0.3625], ["N", 0.8333, 0.5, 0.3625], ["N", 0.0, 0.8333, 0.3625], ["N", 1.0, 0.3333, 0.3625], ["H", 0.3333, 1.0, 0.3408], ["H", 0.1667, 0.1667, 0.3408], ["H", 0.3333, 0.5, 0.3408], ["H", 0.5, 0.8333, 0.3408], ["H", 0.6667, 0.6667, 0.3408], ["H", 0.6667, 0.1667, 0.3408], ["H", 0.8333, 0.5, 0.3408], ["H", 0.0, 0.8333, 0.3408], ["H", 1.0, 0.3333, 0.3408], ["Ga", 0.9952, 0.504, 0.9977], ["Ga", 0.1752, 0.832, 0.9973], ["Ga", 0.0008, 0.9997, 0.0033], ["Ga", 0.1655, 0.3324, 0.0032], ["Ga", 0.3227, 0.6669, 0.9972], ["Ga", 0.3299, 0.1609, 0.9993], ["Ga", 0.5009, 0.498, 0.002], ["Ga", 0.663, 0.834, 0.0008], ["Ga", 0.5039, 0.0061, 0.995], ["Ga", 0.6664, 0.3348, 0.9986], ["Ga", 0.8352, 0.6686, 0.0041], ["Ga", 0.8284, 0.1649, 0.0005], ["N", 0.1606, 0.6607, 0.014], ["N", 0.3389, 0.0006, 0.0133], ["N", 0.1669, 0.1665, 0.0147], ["N", 0.3328, 0.5027, 0.0134], ["N", 0.4946, 0.8335, 0.0108], ["N", 0.4965, 0.3293, 0.0137], ["N", 0.6651, 0.6687, 0.0144], ["N", 0.8311, 0.9998, 0.0148], ["N", 0.6654, 0.1665, 0.0131], ["N", 0.8325, 0.5004, 0.0146], ["N", 0.0072, 0.8358, 0.0139], ["N", 0.9966, 0.335, 0.0121], ["Ga", 0.1656, 0.6658, 0.0548], ["Ga", 0.3347, 0.9997, 0.0544], ["Ga", 0.1679, 0.1666, 0.056], ["Ga", 0.3336, 0.5016, 0.0551], ["Ga", 0.4979, 0.8339, 0.0539], ["Ga", 0.4994, 0.3317, 0.055], ["Ga", 0.6661, 0.6671, 0.0559], ["Ga", 0.8327, 0.0001, 0.0559], ["Ga", 0.6651, 0.166, 0.0546], ["Ga", 0.8335, 0.4989, 0.0555], ["Ga", 0.0028, 0.8339, 0.0555], ["Ga", 0.9986, 0.3343, 0.0548], ["N", 0.0, 0.5, 0.0689], ["N", 0.1667, 0.8333, 0.0689], ["N", 0.0, 0.0, 0.0689], ["N", 0.1667, 0.3333, 0.0689], ["N", 0.3333, 0.6667, 0.0689], ["N", 0.3333, 0.1667, 0.0689], ["N", 0.5, 0.5, 0.0689], ["N", 0.6667, 0.8333, 0.0689], ["N", 0.5, 0.0, 0.0689], ["N", 0.6667, 0.3333, 0.0689], ["N", 0.8333, 0.6667, 0.0689], ["N", 0.8333, 0.1667, 0.0689], ["Ga", 0.0, 0.5, 0.1106], ["Ga", 0.1667, 0.8333, 0.1106], ["Ga", 0.0, 0.0, 0.1106], ["Ga", 0.1667, 0.3333, 0.1106], ["Ga", 0.3333, 0.6667, 0.1106], ["Ga", 0.3333, 0.1667, 0.1106], ["Ga", 0.5, 0.5, 0.1106], ["Ga", 0.6667, 0.8333, 0.1106], ["Ga", 0.5, 0.0, 0.1106], ["Ga", 0.6667, 0.3333, 0.1106], ["Ga", 0.8333, 0.6667, 0.1106], ["Ga", 0.8333, 0.1667, 0.1106], ["N", 0.1667, 0.6667, 0.1242], ["N", 0.3333, 1.0, 0.1242], ["N", 0.1667, 0.1667, 0.1242], ["N", 0.3333, 0.5, 0.1242], ["N", 0.5, 0.8333, 0.1242], ["N", 0.5, 0.3333, 0.1242], ["N", 0.6667, 0.6667, 0.1242], ["N", 0.8333, 1.0, 0.1242], ["N", 0.6667, 0.1667, 0.1242], ["N", 0.8333, 0.5, 0.1242], ["N", 0.0, 0.8333, 0.1242], ["N", 1.0, 0.3333, 0.1242], ["Ga", 0.1667, 0.6667, 0.1659], ["Ga", 0.3333, 1.0, 0.1659], ["Ga", 0.1667, 0.1667, 0.1659], ["Ga", 0.3333, 0.5, 0.1659], ["Ga", 0.5, 0.8333, 0.1659], ["Ga", 0.5, 0.3333, 0.1659], ["Ga", 0.6667, 0.6667, 0.1659], ["Ga", 0.8333, 1.0, 0.1659], ["Ga", 0.6667, 0.1667, 0.1659], ["Ga", 0.8333, 0.5, 0.1659], ["Ga", 0.0, 0.8333, 0.1659], ["Ga", 1.0, 0.3333, 0.1659], ["N", 0.0, 0.5, 0.1795], ["N", 0.1667, 0.8333, 0.1795], ["N", 0.0, 0.0, 0.1795], ["N", 0.1667, 0.3333, 0.1795], ["N", 0.3333, 0.6667, 0.1795], ["N", 0.3333, 0.1667, 0.1795], ["N", 0.5, 0.5, 0.1795], ["N", 0.6667, 0.8333, 0.1795], ["N", 0.5, 0.0, 0.1795], ["N", 0.6667, 0.3333, 0.1795], ["N", 0.8333, 0.6667, 0.1795], ["N", 0.8333, 0.1667, 0.1795], ["Ga", 0.0, 0.5, 0.2211], ["Ga", 0.1667, 0.8333, 0.2211], ["Ga", 0.0, 0.0, 0.2211], ["Ga", 0.1667, 0.3333, 0.2211], ["Ga", 0.3333, 0.6667, 0.2211], ["Ga", 0.3333, 0.1667, 0.2211], ["Ga", 0.5, 0.5, 0.2211], ["Ga", 0.6667, 0.8333, 0.2211], ["Ga", 0.5, 0.0, 0.2211], ["Ga", 0.6667, 0.3333, 0.2211], ["Ga", 0.8333, 0.6667, 0.2211], ["Ga", 0.8333, 0.1667, 0.2211], ["N", 0.1667, 0.6667, 0.2348], ["N", 0.3333, 1.0, 0.2348], ["N", 0.1667, 0.1667, 0.2348], ["N", 0.3333, 0.5, 0.2348], ["N", 0.5, 0.8333, 0.2348], ["N", 0.5, 0.3333, 0.2348], ["N", 0.6667, 0.6667, 0.2348], ["N", 0.8333, 1.0, 0.2348], ["N", 0.6667, 0.1667, 0.2348], ["N", 0.8333, 0.5, 0.2348], ["N", 0.0, 0.8333, 0.2348], ["N", 1.0, 0.3333, 0.2348], ["H", 0.3333, 1.0, 0.2565], ["H", 0.1667, 0.1667, 0.2565], ["H", 0.3333, 0.5, 0.2565], ["H", 0.5, 0.8333, 0.2565], ["H", 0.6667, 0.6667, 0.2565], ["H", 0.6667, 0.1667, 0.2565], ["H", 0.8333, 0.5, 0.2565], ["H", 0.0, 0.8333, 0.2565], ["H", 1.0, 0.3333, 0.2565], ["O", 0.1873, 0.574, 0.9013], ["O", 0.0703, 0.4591, 0.7377], ["O", 0.3582, 0.1164, 0.7753], ["O", 0.3716, 0.3271, 0.671], ["O", 0.8414, 0.3655, 0.6836], ["N", 0.0083, 0.016, 0.6397], ["Al", 0.1926, 0.1924, 0.6539], ["Al", 0.0094, 0.8486, 0.6514], ["Al", 0.692, 0.3985, 0.8226], ["O", 0.687, 0.8538, 0.9605], ["O", 0.0962, 0.0444, 0.789], ["O", 0.5905, 0.3976, 0.8548], ["N", 0.3624, 0.6584, 0.7447], ["Al", 0.9182, 0.9912, 0.8994], ["N", 0.6633, 0.24, 0.8945], ["Al", 0.5309, 0.4378, 0.93], ["O", 0.5094, 0.1929, 0.6672], ["Al", 0.1458, 0.8769, 0.8925], ["O", 0.3021, 0.0072, 0.9095], ["Al", 0.8688, 0.1194, 0.7618], ["O", 0.9478, 0.8654, 0.8253], ["N", 0.7045, 0.7371, 0.8652], ["Al", 0.1967, 0.6416, 0.7294], ["O", 0.6942, 0.3473, 0.6349], ["O", 0.977, 0.0006, 0.9634], ["Al", 0.9563, 0.6539, 0.7595], ["N", 0.0012, 0.1196, 0.7392], ["O", 0.0747, 0.7157, 0.9115], ["Al", 0.3455, 0.9893, 0.9461], ["O", 0.4746, 0.4855, 0.963], ["Al", 0.7022, 0.0131, 0.7099], ["O", 0.1589, 0.3072, 0.9625], ["N", 0.5263, 0.5193, 0.6375], ["O", 0.0572, 0.2568, 0.8384], ["Y", 0.2449, 0.1838, 0.9177], ["N", 0.2054, 0.497, 0.7955], ["Al", 0.4937, 0.6673, 0.713], ["O", 0.6064, 0.8493, 0.7265], ["Al", 0.4799, 0.0893, 0.7043], ["O", 0.8342, 0.1463, 0.9598], ["Al", 0.6788, 0.6812, 0.6515], ["N", 0.7752, 0.1624, 0.7351], ["Al", 0.1736, 0.673, 0.6534], ["Al", 0.6827, 0.9988, 0.9395], ["Al", 0.6744, 0.9303, 0.8075], ["O", 0.2033, 0.809, 0.8651], ["Al", 0.4142, 0.3564, 0.8513], ["O", 0.5886, 0.3267, 0.7925], ["O", 0.9157, 0.26, 0.7883], ["Al", 0.8836, 0.2273, 0.8273], ["Al", 0.6692, 0.6348, 0.7889], ["Al", 0.0406, 0.0386, 0.7091], ["N", 0.1753, 0.8397, 0.64], ["Y", 0.7671, 0.6812, 0.7181], ["N", 0.8469, 0.676, 0.6418], ["N", 0.8883, 0.6141, 0.869], ["N", 0.2989, 0.3254, 0.7585], ["Al", 0.5322, 0.6696, 0.8442], ["O", 0.0048, 0.5346, 0.6392], ["Al", 0.8209, 0.5328, 0.9463], ["Al", 0.7327, 0.425, 0.8803], ["Al", 0.9959, 0.165, 0.9503], ["O", 0.0316, 0.1549, 0.9152], ["N", 0.7437, 0.9793, 0.9043], ["Al", 0.2748, 0.9664, 0.7536], ["O", 0.0103, 0.5711, 0.7865], ["O", 0.167, 0.6884, 0.6918], ["Al", 0.08, 0.6287, 0.8753], ["O", 0.3062, 0.9833, 0.6873], ["Al", 0.3702, 0.8747, 0.8462], ["Al", 0.6621, 0.1535, 0.8584], ["Al", 0.7339, 0.3839, 0.7105], ["N", 0.6865, 0.3664, 0.9602], ["Al", 0.3437, 0.5078, 0.7698], ["Al", 0.6742, 0.9037, 0.8698], ["Al", 0.1661, 0.6355, 0.8097], ["O", 0.3, 0.6314, 0.6383], ["N", 0.4723, 0.0545, 0.856], ["N", 0.2353, 0.8203, 0.9611], ["Al", 0.8376, 0.0062, 0.6512], ["O", 0.875, 0.8289, 0.9165], ["O", 0.1207, 0.548, 0.8446], ["Al", 0.5408, 0.3662, 0.6577], ["Y", 0.9764, 0.2764, 0.707], ["Al", 0.6433, 0.1537, 0.6537], ["Al", 0.6173, 0.2303, 0.9334], ["Al", 0.3126, 0.4679, 0.9498], ["Al", 0.3555, 0.4862, 0.6559], ["O", 0.8422, 0.5343, 0.7322], ["Al", 0.0396, 0.429, 0.7749], ["O", 0.4742, 0.2597, 0.9209], ["O", 0.3274, 0.2711, 0.8201], ["N", 0.7845, 0.3164, 0.8383], ["O", 0.3266, 0.2082, 0.8735], ["O", 0.8317, 0.684, 0.9647], ["Al", 0.3457, 0.0196, 0.6507], ["O", 0.1212, 0.1878, 0.6877], ["Y", 0.1318, 0.0896, 0.8355], ["N", 0.7416, 0.0437, 0.8406], ["O", 0.0655, 0.9808, 0.8819], ["O", 0.2037, 0.3436, 0.6364], ["N", 0.3606, 0.4347, 0.9149], ["Al", 0.159, 0.8453, 0.7052], ["O", 0.2958, 0.1337, 0.6334], ["O", 0.0105, 0.8658, 0.6915], ["Al", 0.4147, 0.3024, 0.7864], ["O", 0.1845, 0.0377, 0.7309], ["O", 0.3579, 0.5451, 0.6906], ["Al", 0.7895, 0.682, 0.8935], ["N", 0.5398, 0.0438, 0.9512], ["O", 0.3007, 0.1143, 0.9612], ["O", 0.7472, 0.5788, 0.8153], ["N", 0.1347, 0.7729, 0.7428], ["Y", 0.4121, 0.3504, 0.7177], ["O", 0.7068, 0.8434, 0.6353], ["O", 0.6474, 0.7156, 0.6859], ["O", 0.9868, 0.5405, 0.9576], ["O", 0.8253, 0.9823, 0.7867], ["Al", 0.3052, 0.5198, 0.8898], ["O", 0.6054, 0.0511, 0.6856], ["Al", 0.4799, 0.8503, 0.7517], ["Al", 0.8368, 0.7057, 0.8416], ["O", 0.5562, 0.5644, 0.7316], ["O", 0.2738, 0.598, 0.9591], ["Al", 0.834, 0.8338, 0.9516], ["O", 0.4901, 0.799, 0.8574], ["N", 0.7088, 0.5243, 0.9142], ["N", 0.5591, 0.2621, 0.7238], ["O", 0.8443, 0.027, 0.6885], ["O", 0.6916, 0.4788, 0.6818], ["Y", 0.5854, 0.1602, 0.7646], ["Al", 0.8357, 0.4899, 0.6563], ["Al", 0.1925, 0.4344, 0.8323], ["N", 0.4272, 0.9704, 0.7367], ["N", 0.364, 0.4993, 0.8537], ["N", 0.8412, 0.7366, 0.767], ["O", 0.2975, 0.8033, 0.813], ["Al", 0.1542, 0.6583, 0.939], ["O", 0.6211, 0.7481, 0.8108], ["O", 0.7901, 0.1333, 0.6374], ["Al", 0.1585, 0.1466, 0.758], ["Al", 0.4536, 0.1507, 0.8852], ["Al", 0.9269, 0.8983, 0.7888], ["O", 0.4927, 0.0202, 0.633], ["O", 0.5705, 0.9518, 0.7825], ["O", 0.491, 0.5088, 0.7886]]}, "definitions": "The barrier for holes is the channel's valence edge less the insulator's, and that for electrons is the insulator's conduction edge less the channel's. By our own rule, the glass's valence edge passes over one filled level for every 20 anions, which in oxides usually puts it 0.2 to 0.7 eV under the highest, and with nitrogen can put it further. Its conduction edge passes over up to as many empty levels that are spread over fewer than ten atoms.", "run_times": ["r²SCAN and HSE06 on the channel's crystal (4 atoms): 11 s on 16 vCPUs (Intel Xeon).", "melt, quench and vibrations of the glass with PET-MAD, 6 runs (129 atoms): 2,874 to 3,002 s each on 4 vCPUs (AMD EPYC).", "r²SCAN relaxation of the glass in the DFT code, 6 runs (129 atoms): 122 to 283 s each on 16 vCPUs (AMD EPYC).", "levels of the glass in the DFT code, once with HSE06 and twice with dielectric-dependent PBE0, 6 runs (129 atoms): 175 to 355 s each on 16 vCPUs (AMD EPYC).", "melt and quench of the insulator on the channel with PET-MAD, 10 runs (314 atoms): 881 to 1,999 s each on 16 vCPUs (AMD EPYC, Intel Xeon).", "r²SCAN relaxation of the stack in the DFT code, 10 runs (404 atoms): 421 to 1,087 s each on 16 vCPUs (Intel Xeon)."]}